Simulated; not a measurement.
{"formula": "Cu3TaTe4", "space_group": "P-43m", "property": "point defect", "of": {"defect": "Ta on Cu's site"}, "method": {"name": "r²SCAN+rVV10 supercell at one k-point, searched from several starting structures in PBEsol, corrected for its size, and set against HSE06's band edges", "program": "VASP 6.6.1, with our DFT code for the band edges and the permittivity, and pydefect 0.10.1 for the correction", "known_error": "This sort of defect wasn't checked systematically, but donors' levels deeper than 0.1 eV were 0.4 eV from measured ones on average, and anion vacancies' 0.6 eV; formation energies were 0.5 eV off for Schottky and Frenkel pairs, nearly all in halides, and a like calculation of neutral oxygen vacancies was 0.8 eV off."}, "notes": ["Charges from +4 to −2 were calculated, in a supercell of 48 atoms whose images lie 10.2 Å apart. There, at one mean-value k-point, away from Γ, VASP relaxed 25 defect structures with PBEsol, and then, with r²SCAN+rVV10, the best at each charge that the defect held. A relaxation stops, often at its first step in the second functional, once it is predicted to gain under 4 meV more in the first or 8 meV in the second, and that gain is counted. One that runs out of steps may have up to 50 meV left. The size correction (after Kumagai and Oba) uses a static permittivity of 9.2.", "The remaining notes are on the crystal's structure and ground state.", "r²SCAN+rVV10 puts Cu's and Ag's filled d levels too high, so such a compound's gap is typically 0.6 to 1.1 eV too narrow, and can close."], "caution": "Some of these results are doubtful; see the notes after them.", "values": {"host_band_gap_eV": 1.72, "stable_charges": [2, 1, 0, -1], "transition_levels": [{"charges": "+2/+1", "above_valence_band_eV": 0.09, "below_conduction_band_eV": 1.62}, {"charges": "+1/0", "above_valence_band_eV": 0.79, "below_conduction_band_eV": 0.93}, {"charges": "0/-1", "above_valence_band_eV": 1.4, "below_conduction_band_eV": 0.32}], "formation_energy_with_fermi_level_at_valence_band_top_eV": {"+2": 1.27, "+1": 1.36, "0": 2.15, "-1": 3.56, "-2": 5.54}, "formation_energy_with_fermi_level_in_mid_gap_eV": 2.15, "growth_for_these_energies": {"favours_the_defect": "most", "chemical_potentials_from_elements_at_0_K_eV": {"Ta": -0.25, "Cu": 0.0}, "in_equilibrium_with": ["elemental Cu", "solid Ta₂Te₃ from the Materials Project"]}, "opposite_growth": {"chemical_potentials_from_elements_at_0_K_eV": {"Ta": -1.94, "Cu": -0.14}, "in_equilibrium_with": ["solid CuTe from the Materials Project"], "adds_to_formation_energy_eV": 1.55}, "unpaired_electrons": {"+2": 0, "+1": 1, "0": null, "-1": 1}, "capture_of_a_carrier": {"charge_before": 1, "captures": "electron", "zero_phonon_line_eV": 0.93, "relaxation_energy_eV": 0.02, "mean_phonon_energy_meV": null, "huang_rhys_factor": null, "classical_barrier_to_nonradiative_capture_eV": null, "emission_peak_if_radiative_eV": 0.9, "emission_width_at_300_K_eV": 0.08}}, "structure": {"cell": {"a": 5.903}, "sites": [["Cu", "3c", 0, 0.5, 0.5], ["Ta", "1b", 0.5, 0.5, 0.5], ["Te", "4e", 0.2409, 0.2409, 0.2409]], "relaxed_in": "r²SCAN+rVV10", "starting_structure": "a calculated one from the Materials Project"}, "ground_state": {"method": "r²SCAN+rVV10", "program": "our DFT code", "energy_above_hull_meV_per_atom": 0, "magnetic_order": "none"}, "notes_on_the_results": {"notes": ["Aligned by the mean electrostatic potential, HSE06's valence-band top lies 0.35 eV below r²SCAN+rVV10's, and its conduction-band bottom 0.12 eV above r²SCAN+rVV10's, whose gap is 1.25 eV with the supercell's settings. These values leave out spin–orbit coupling, which narrows the ground state's gap by 0.09 eV. Unless it is said below, a deep level stays put while those edges move, so its depth changes by that edge's shift.", "At a charge of +2, it has 4 Te at 2.70 Å and 2 Ta at 2.94 Å, where Cu had 4 Te at 2.59 Å and 2 Ta at 2.95 Å. At a charge of +1, with one unpaired electron and 80% of the atoms' spin on three Ta, it has 4 Te at 2.70 Å and 2 Ta at 2.95 Å, where Cu had 4 Te at 2.59 Å and 2 Ta at 2.95 Å. At a charge of 0, it has 4 Te at 2.69 Å and 2 Ta at 2.98 Å, where Cu had 4 Te at 2.59 Å and 2 Ta at 2.95 Å. At a charge of −1, with one unpaired electron and 58% of the atoms' spin on one Ta, it has 4 Te at 2.69 Å and 2 Ta at 2.99 Å, where Cu had 4 Te at 2.59 Å and 2 Ta at 2.95 Å.", "At a charge of +1 the defect can capture an electron from the conduction-band bottom, which frees 0.93 eV. The atoms then move, by 1.5 amu^½ Å in mass-weighted distance, and give 0.02 eV to phonons, so the emission peaks at 0.90 eV. They relax too little within the cell for the phonons' energy to be told from noise, but by a classical estimate the band is 0.08 eV wide at half its height at 300 K. As it came, that energy is 16 meV, for a Huang–Rhys factor of 1.6, which is only for information. The two states' parabolas cross 8.2 eV up, which is the classical barrier to capture without light. Any error in HSE06's gap passes into these energies. With so little relaxation the barrier can't be told from noise either. In our tests in GaN, this method's emission peaks were 0.15 to 0.9 eV too low.", "Where Ta has a partly filled d or f shell, its levels are less sure, since r²SCAN misplaces such a shell. The spin isn't settled, since with two unpaired electrons the charge of 0 lies only about 0.07 eV higher than with none. That near the valence-band top, and at so high a charge, (+2/+1) may not lie in the gap at all, given the error of the correction for the cell's size.", "The level (+2/+1) lies inside r²SCAN's own valence band, and would leave the gap if it moved with that edge to HSE06's. Each charge's spin was chosen at a k-point that splits degenerate levels, and in PBEsol unless another came close there, so a higher one may be the true one. Only the nearest neighbours are listed, so longer bonds may be left out."]}, "run_times": {"this_property": ["Our DFT code, r²SCAN single point, 2 runs (8 atoms): 6 s (54 k-points) and 14 s (256 k-points) on 4 vCPUs.", "Our DFT code, r²SCAN single point with band energies, 3 runs (8 atoms): from 7 s (5×5×5 k-mesh, bands at 4 k-points) to 19 s (54 k-points, bands at 29 k-points) on 4 vCPUs, summing to 38 s.", "Our DFT code, HSE06 single point with band energies (8 atoms, 5×5×5 k-mesh, bands at 6 k-points): 1.9 min on 16 vCPUs (Intel Xeon).", "Our DFT code, r²SCAN DFPT Γ-point phonons, permittivity and Born charges with their ground state (8 atoms, 5×5×5 k-mesh, further k-points of its own for the field's response): 22 s on 16 vCPUs (AMD EPYC).", "pydefect, finite-size charge corrections, 24 runs: 2 to 3 s each on 4 vCPUs, summing to 52 s.", "Its runs, timed or not, include those on the perfect crystal, and any on an element, but not those behind its hull of competing phases."]}}